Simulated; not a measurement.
{"material": "amorphous SiO₂/largely crystalline HfO₂ with an oxide layer of Th, at 3.6×10¹⁴ cations/cm²", "family": "thinner and thicker dipole layers between amorphous silica and largely crystalline hafnia", "design": {"dopant": "Th", "codopant": null, "share": 50, "cations": 4}, "added_cations_1e14_per_cm2": {"Th": 3.63}, "method": "Learned potentials made this structure. NEP89 quenched the two films, and PET-MAD relaxed them, and then, with every mass set to 25 u, melted the middle of the stack at 5000 K, held it at 3200 K for 4.5 ps, cooled it to 1400 K in 9 ps and then to 100 K, and relaxed it. r²SCAN at 500 eV (PAW, Γ point, dipole correction) then relaxed it for up to 12 steps, towards 0.12 eV/Å. Atoms tagged 0 stayed where the potentials put them, and those tagged 2 moved as one body. The undoped stacks' and crystalline oxides' values were calculated beforehand in the DFT code, with the same PAW files. A threshold shift is the vacuum step of a blank, which is the same stack with a layer of HfO₂, less this stack's. The blank's layer has as many cations as this one. What HSE06 adds to the blank is taken from a blank with eight. No cell was tested for whether bonds still join the silica to the hafnia.", "check_against_measurements": "At this dose the method failed its check. With La, Al and Y, mean shifts from the blank were 0.165 V off, where predicting no shift gives 0.166, though the three came out in the measured order. From the stack with no layer, which wasn't the check's zero, they were 0.05 V off. The measured values were interpolated or scaled from other doses, and the other elements and quantities are unchecked at this one. No measured shift was compared for Th.", "limits": "There is no silicon channel, gate metal or fixed charge, and the layer was put at the interface by hand. The potentials have no explicit long-range electrostatics. PET-MAD's energies favour large dipoles more than r²SCAN's do, so it probably exaggerates differences between layers. The slab's free faces can set its gap. The melt's height is fixed by an assumed volume for each oxide, which the added thickness mostly repeats.", "note": "This is one small glass. Its step scatters from glass to glass by 0.6 to 1.2 V, depending on the layer, so only the mean of many is a prediction. A state's shares are as the DFT code divides it among the atoms, and another division would give other shares.", "zero_of_the_shifts": "The blank only adds HfO₂ to HfO₂, which should shift nothing, yet its vacuum step lies 0.21 ± 0.05 V from that of the stack with no layer, for an unknown cause. So the zero of these shifts is unsure by about that much, and those from the blank were mostly more negative than the measured ones.", "threshold_shift_of_all_cells_V": {"mean": -0.391, "standard_error": 0.071, "cells": 128, "mean_from_the_stack_with_no_layer": -0.178}, "r2SCAN": {"vacuum_step_hafnia_less_silica_eV": -1.14, "slab_gap_eV": 3.872, "highest_filled_state_shares": {"Si": 0.0, "O": 0.94, "Hf": 0.02, "Th": 0.03}, "lowest_empty_state_shares": {"Si": 0.0, "O": 0.45, "Hf": 0.55, "Th": 0.0}, "threshold_shift_V": -0.666, "largest_force_left_eV_per_angstrom": 0.114, "dopants": {"Th": {"effective_coordination_number": 5.62, "oxygen_bond_angstrom": 2.347, "share_of_its_oxygens_on_Si": 0.55, "share_of_its_oxygens_on_Hf": 0.6}}, "Si_O_Si_bridges": 43, "oxygens_on_one_Si": 10, "O_O_bonds": 0}, "structure_from_the_learned_potentials": {"cell_angstrom": [10.5, 10.5, 28.0], "elements": "Si O O Si O O Si O O O O O O O O O O O Si Si O Si O O O O Si Si O O Si O O Si Si O Si O Si Si O O O O Si Si O O O O O O O Si Si O O O Si Si Si O O Si O O O Si O O O Si O Hf Hf O Hf O O O Hf O O Hf O O O O O O Hf Hf Hf O O O O Hf O Hf Hf O O Hf Hf O O Hf O Hf Hf O Hf O Hf O Hf O O O O O Hf O O Hf O O O Hf O O O O O O O O O O O Hf O Hf O Th O O O O Th Th O O Th O", "tags": "110110010111001001101111011001000100010100000111100100100011011010001010111222122112212221121211222211121221122221121111221122121121211221221112111111111111", "positions_angstrom": [[5.237, 9.636, 10.868], [3.188, 6.708, 9.668], [6.627, 9.704, 5.325], [6.421, 1.132, 12.922], [7.515, 6.012, 12.331], [6.718, 4.893, 7.519], [4.509, 2.993, 8.232], [5.889, 2.898, 9.056], [7.6, 8.615, 7.616], [7.325, 2.381, 12.535], [5.172, 5.88, 11.27], [6.592, 9.57, 9.998], [5.556, 5.339, 5.181], [1.045, 4.351, 5.842], [4.011, 9.888, 9.835], [8.348, 3.036, 8.182], [1.243, 9.675, 5.456], [7.394, 4.639, 10.158], [1.837, 6.429, 10.561], [0.204, 8.68, 6.232], [4.764, 8.392, 11.756], [8.91, 10.104, 13.265], [9.578, 9.116, 16.823], [0.839, 7.652, 10.216], [4.457, 6.346, 7.301], [7.289, 10.344, 13.417], [4.258, 6.875, 12.194], [7.862, 9.688, 6.402], [9.864, 2.401, 6.145], [1.155, 4.957, 10.268], [4.021, 10.445, 8.341], [7.293, 3.114, 5.734], [2.915, 6.08, 5.208], [1.139, 3.341, 9.821], [3.371, 5.82, 8.364], [4.822, 3.277, 6.652], [7.117, 3.914, 8.762], [6.172, 4.515, 14.585], [1.555, 5.878, 6.098], [6.776, 5.952, 10.928], [3.652, 4.265, 8.781], [3.831, 10.454, 5.221], [1.917, 5.953, 7.679], [3.85, 1.557, 8.431], [6.113, 4.17, 6.18], [0.179, 0.933, 11.243], [7.026, 7.091, 9.788], [9.203, 8.498, 13.194], [5.356, 0.526, 11.745], [1.891, 1.73, 6.074], [5.171, 9.845, 7.36], [2.462, 2.699, 10.495], [8.015, 0.734, 6.89], [0.844, 2.901, 6.578], [9.624, 7.077, 13.883], [9.223, 9.119, 5.724], [2.683, 10.059, 7.506], [0.941, 3.118, 8.192], [0.133, 8.921, 9.464], [7.57, 8.501, 9.25], [2.395, 0.167, 6.019], [4.494, 6.832, 13.78], [2.594, 6.569, 12.032], [8.362, 2.306, 6.711], [0.652, 10.33, 10.11], [4.749, 7.971, 5.302], [0.517, 7.113, 5.84], [4.431, 6.442, 5.687], [9.06, 8.77, 9.782], [0.293, 8.938, 7.839], [10.462, 2.425, 10.558], [5.069, 9.499, 5.761], [7.415, 0.05, 18.341], [6.191, 1.989, 18.573], [0.782, 8.903, 15.927], [3.77, 9.126, 20.999], [4.888, 7.377, 21.288], [6.253, 0.374, 22.76], [8.924, 5.565, 17.878], [3.769, 5.631, 21.0], [4.885, 0.376, 21.285], [0.25, 2.031, 16.874], [5.268, 3.852, 19.232], [7.551, 9.12, 22.389], [3.77, 2.128, 20.998], [10.422, 7.545, 19.198], [9.021, 5.623, 21.0], [6.297, 2.12, 20.802], [8.695, 0.37, 22.811], [1.833, 8.046, 17.313], [9.387, 3.658, 17.155], [2.302, 9.124, 22.393], [7.156, 5.475, 18.763], [3.446, 3.878, 22.812], [3.501, 4.062, 13.152], [5.245, 2.619, 16.9], [8.695, 3.869, 22.81], [4.885, 3.879, 21.286], [8.7, 7.372, 22.817], [7.548, 2.12, 22.386], [4.711, 3.279, 15.086], [8.492, 3.351, 15.493], [8.385, 6.536, 14.801], [2.3, 2.127, 22.388], [0.605, 5.715, 18.482], [1.004, 3.877, 22.762], [9.022, 9.12, 20.999], [8.98, 9.25, 18.626], [2.558, 5.83, 18.539], [10.139, 7.372, 21.291], [10.135, 3.872, 21.286], [1.051, 9.115, 20.808], [7.55, 5.621, 22.389], [3.583, 4.802, 15.891], [5.89, 9.045, 18.417], [3.452, 7.379, 22.819], [1.258, 1.77, 18.67], [10.146, 0.316, 19.217], [0.257, 3.353, 13.946], [0.548, 7.366, 14.693], [6.298, 9.118, 20.804], [6.258, 7.372, 22.762], [3.852, 4.523, 17.888], [0.56, 4.912, 16.566], [6.254, 3.875, 22.76], [2.3, 5.627, 22.392], [5.041, 0.371, 19.149], [1.047, 2.12, 20.804], [0.044, 3.793, 19.091], [0.771, 1.565, 14.911], [6.298, 5.622, 20.804], [5.808, 5.662, 17.376], [1.048, 5.621, 20.806], [2.29, 0.034, 18.648], [2.633, 2.432, 14.731], [3.446, 0.378, 22.81], [9.02, 2.119, 20.996], [5.767, 8.525, 16.53], [1.008, 7.371, 22.767], [1.004, 0.376, 22.761], [7.432, 7.703, 18.783], [2.404, 8.675, 19.067], [4.346, 7.89, 19.098], [10.136, 0.371, 21.286], [2.713, 2.972, 18.233], [1.695, 4.976, 14.385], [5.214, 1.664, 13.899], [1.798, 10.42, 15.34], [7.729, 3.374, 18.404], [10.182, 5.779, 13.072], [3.27, 2.052, 12.394], [8.373, 4.169, 13.477], [9.753, 0.259, 14.463], [9.309, 0.341, 11.867], [6.121, 6.746, 15.305], [1.247, 1.05, 12.492]]}, "structure_after_r2SCAN": {"cell_angstrom": [10.5, 10.5, 28.0], "elements": "Si O O Si O O Si O O O O O O O O O O O Si Si O Si O O O O Si Si O O Si O O Si Si O Si O Si Si O O O O Si Si O O O O O O O Si Si O O O Si Si Si O O Si O O O Si O O O Si O Hf Hf O Hf O O O Hf O O Hf O O O O O O Hf Hf Hf O O O O Hf O Hf Hf O O Hf Hf O O Hf O Hf Hf O Hf O Hf O Hf O O O O O Hf O O Hf O O O Hf O O O O O O O O O O O Hf O Hf O Th O O O O Th Th O O Th O", "tags": "110110010111001001101111011001000100010100000111100100100011011010001010111222122112212221121211222211121221122221121111221122121121211221221112111111111111", "positions_angstrom": [[5.27, 9.612, 10.839], [3.178, 6.73, 9.65], [6.627, 9.704, 5.325], [6.546, 1.079, 12.88], [7.516, 6.082, 12.317], [6.718, 4.893, 7.519], [4.509, 2.993, 8.232], [5.883, 2.91, 9.068], [7.6, 8.615, 7.616], [7.432, 2.326, 12.447], [5.202, 5.883, 11.17], [6.609, 9.539, 9.966], [5.556, 5.339, 5.181], [1.045, 4.351, 5.842], [4.028, 9.898, 9.838], [8.348, 3.036, 8.182], [1.243, 9.675, 5.456], [7.434, 4.621, 10.167], [1.83, 6.424, 10.546], [0.204, 8.68, 6.232], [4.78, 8.37, 11.72], [9.039, 10.079, 13.205], [9.93, 9.099, 16.64], [0.843, 7.657, 10.222], [4.457, 6.346, 7.301], [7.416, 10.296, 13.379], [4.29, 6.841, 12.132], [7.862, 9.688, 6.402], [9.864, 2.401, 6.145], [1.162, 4.955, 10.234], [4.021, 10.445, 8.341], [7.293, 3.114, 5.734], [2.915, 6.08, 5.208], [1.164, 3.337, 9.811], [3.371, 5.82, 8.364], [4.822, 3.277, 6.652], [7.117, 3.914, 8.762], [6.432, 4.499, 14.427], [1.555, 5.878, 6.098], [6.816, 5.961, 10.898], [3.652, 4.265, 8.781], [3.831, 10.454, 5.221], [1.917, 5.953, 7.679], [3.85, 1.557, 8.431], [6.113, 4.17, 6.18], [0.254, 0.93, 11.193], [7.098, 7.06, 9.738], [9.34, 8.482, 13.088], [5.455, 0.482, 11.72], [1.891, 1.73, 6.074], [5.171, 9.845, 7.36], [2.49, 2.701, 10.462], [8.015, 0.734, 6.89], [0.844, 2.901, 6.578], [9.823, 7.055, 13.726], [9.223, 9.119, 5.724], [2.683, 10.059, 7.506], [0.941, 3.118, 8.192], [0.155, 8.928, 9.459], [7.61, 8.492, 9.237], [2.395, 0.167, 6.019], [4.521, 6.772, 13.709], [2.63, 6.515, 11.999], [8.362, 2.306, 6.711], [0.724, 10.336, 10.055], [4.749, 7.971, 5.302], [0.517, 7.113, 5.84], [4.431, 6.442, 5.687], [9.084, 8.799, 9.78], [0.293, 8.938, 7.839], [10.484, 2.424, 10.539], [5.069, 9.499, 5.761], [7.736, 0.066, 18.094], [6.473, 2.038, 18.362], [1.083, 8.926, 15.654], [4.104, 9.158, 20.783], [5.222, 7.41, 21.072], [6.587, 0.407, 22.545], [9.232, 5.594, 17.693], [4.103, 5.663, 20.784], [5.22, 0.409, 21.07], [0.513, 2.055, 16.706], [5.564, 3.898, 19.027], [7.885, 9.152, 22.173], [4.104, 2.161, 20.782], [10.784, 7.584, 18.977], [9.355, 5.656, 20.784], [6.631, 2.153, 20.586], [9.029, 0.403, 22.595], [2.223, 8.178, 17.016], [9.659, 3.676, 16.968], [2.637, 9.157, 22.177], [7.457, 5.53, 18.55], [3.78, 3.911, 22.596], [3.809, 3.999, 13.002], [5.5, 2.682, 16.723], [9.029, 3.901, 22.594], [5.219, 3.912, 21.07], [9.034, 7.405, 22.601], [7.882, 2.152, 22.171], [4.93, 3.303, 14.912], [8.78, 3.315, 15.301], [8.638, 6.48, 14.687], [2.634, 2.159, 22.172], [0.89, 5.727, 18.286], [1.338, 3.909, 22.546], [9.356, 9.152, 20.783], [9.296, 9.296, 18.417], [2.838, 5.949, 18.297], [10.473, 7.404, 21.075], [10.469, 3.904, 21.071], [1.385, 9.148, 20.593], [7.884, 5.653, 22.173], [3.82, 4.825, 15.722], [6.212, 9.078, 18.167], [3.786, 7.411, 22.603], [1.576, 1.812, 18.465], [10.462, 0.352, 19.01], [0.474, 3.39, 13.725], [0.777, 7.342, 14.477], [6.633, 9.151, 20.589], [6.592, 7.405, 22.546], [4.146, 4.618, 17.707], [0.836, 4.916, 16.368], [6.588, 3.907, 22.544], [2.634, 5.66, 22.176], [5.368, 0.406, 18.932], [1.381, 2.153, 20.588], [0.336, 3.811, 18.895], [0.922, 1.594, 14.727], [6.632, 5.654, 20.588], [6.094, 5.713, 17.17], [1.382, 5.653, 20.59], [2.601, 0.08, 18.462], [2.784, 2.493, 14.602], [3.78, 0.41, 22.595], [9.354, 2.152, 20.78], [6.07, 8.562, 16.289], [1.343, 7.404, 22.551], [1.338, 0.409, 22.546], [7.738, 7.732, 18.574], [2.717, 8.701, 18.822], [4.674, 7.927, 18.875], [10.47, 0.403, 21.071], [2.992, 3.079, 18.075], [1.936, 4.978, 14.245], [5.368, 1.594, 13.879], [2.029, 10.48, 15.044], [8.016, 3.414, 18.203], [10.3, 5.798, 12.825], [3.397, 2.001, 12.32], [8.566, 4.148, 13.292], [9.911, 0.23, 14.379], [9.386, 0.332, 11.805], [6.351, 6.737, 15.072], [1.334, 1.031, 12.419]]}, "run_times": ["melt and quench of 2 cells with the learned potential PET-MAD, 64 runs (156 atoms): 2,173 to 4,870 s each on 4 vCPUs (AMD EPYC, Intel Xeon).", "r²SCAN relaxation, 128 runs (156 atoms): 116 to 802 s each on 16 vCPUs (AMD EPYC, Intel Xeon).", "HSE06 single point, 4 runs (156 atoms): 356 to 681 s each on 16 vCPUs (AMD EPYC, Intel Xeon)."]}